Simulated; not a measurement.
{"fragment": "CH2CH2I", "formula": "C2H4I", "covered_by": "(EtCp)*, 3 in the cell, or 1.9 a nm²", "abbreviations": {"EtCp": "ethylcyclopentadienyl, C7H9"}, "face": "Ir(111)", "about": "Part of a network of reactions for the thermal atomic layer deposition of Ir on itself. The slab was cut from the crystal at rev-vdW-DF2's lattice (a = 3.859 Å), and is 11.1 Å thick, with its lowest 67% of atoms held. In rev-vdW-DF2's tests of this slab with Cl, CO and an adatom, a finer k-mesh than the energies' moved an energy of adsorption by up to 0.02 eV (1.0%), a wider cell (where the site was the same) by 0.05 eV (2.3%), and more held layers by 0.06 eV (2.9%), where the percentages are of those energies' mean size.", "method": "Plane-wave PAW DFT in our DFT code. rev-vdW-DF2 made the structures and vibrations, from starts that learned potentials proposed, and r²SCAN+rVV10, optB88-vdW and RPBE are single points on those structures. optB88-vdW is close kin to rev-vdW-DF2, so their agreement shows little. RPBE has no dispersion, so it binds large fragments too weakly, to the slab and to each other. A star marks what is adsorbed. Energies are electronic, with no zero-point energy unless they say so. PET-MAD ran with D3 dispersion. The slab is Ir150, with its lowest 100 atoms held, in a cell of 1.61 nm² by 30 Å, with a dipole correction. Its k-mesh is 2×2 shifted for structures and 3×3 shifted for energies, which are extrapolated from a Gaussian smearing of 0.2 eV. Each energy had a search for lower electronic states. rev-vdW-DF2's also tested for a magnet, and the other methods have spin only where it found one. In a bond or a structure the slab's atoms are marked (s) and the layer's (l), and z is from the slab's highest atom under the layer alone. Atoms count as bonded within 1.22 times the sum of their covalent radii plus 0.1 Å, and hollows of different stacking aren't told apart. Wavenumbers are with the slab held still, so by the reduced mass the stretch of a bond to one of its atoms is too low, by up to about half where that atom is much the lighter. The layer is held still too, so the stretch of a heavy atom's bond to one of its light atoms can be several times too low. The layer's copies are spectators, and whatever the equation names is added to them. Every structure has that same count, which stay whole on the slab but are arranged anew, and its energy is taken against the layer alone, as its own search arranged it, which needn't be the lowest way. What is added can squeeze the spectators into the rest of a small cell, which can cost more than on a wide face at this coverage. Only a metal atom that is added, bare or in a complex, may bond to spectators, and not if one of its ligands is their like. Any other bond to one counts as another species, and so as another step. Whether such a layer would form, or last at a process's temperature, isn't tested here.", "the_layer_alone_in_rev-vdW-DF2": {"copies_by_their_bonds": {"C to 1 Ir (×5)": 3}}, "known_errors": ["Against 9 binding energies of H, O and small molecules on Ru, Rh and Ir, derived from measurements, the mean absolute error was 0.33 eV (29% of the mean size) in rev-vdW-DF2, 0.49 (43%) in r²SCAN+rVV10, 0.33 (29%) in optB88-vdW and 0.29 (25%) in RPBE. In rev-vdW-DF2, all of them were too strong. RPBE's error is mostly that of NH₃ and two alkanes, which it binds too weakly or not at all. In rev-vdW-DF2, 7 differences between them of over 0.2 eV (0.61 on average) were 25% off, and 100% had the right sign. So rev-vdW-DF2 missed our pass mark (0.2 eV and 25%, with differences under 50% off and 85% right in sign). Trends between faces are barely tested. No measured case had a halogen, a precursor or a large ligand, or was on Mo or a compound.", "That check is of clean faces. Among spectators only two values were checked, water's binding among O on Ru and CO's barrier to burning among O on Rh (with 0.44 of a layer, against the measured 0.5), and the mean absolute error was 0.18 eV (20% of the mean size) in rev-vdW-DF2, 0.33 (37%) in r²SCAN+rVV10, 0.18 (21%) in optB88-vdW and 0.27 (30%) in RPBE. These are too few for a pass.", "A lower arrangement may exist. A fragment that is no step's reactant has seldom had such a start.", "Of 161 random states and tops on covered faces, a search twice as long from another seed found one lower by over 0.1 eV for 29 (18%), by 1.12 eV at most, and only a higher one for 25. It found one for 1 of the 2 that had none.", "In 14 random cases with no spin in the narrower cells, VASP's r²SCAN+rVV10 gave the saddles' heights over their two ends within 0.008 eV of this program's on average (1.0% of their mean size), and 0.04 eV at worst."], "search": "The learned potential PET-MAD relaxed 73 starts, and then 32 changes to the lowest. Some were set aside, as it broke up (16 starts); it bonded to a spectator (7 starts); a spectator broke up (1 start). Another learned potential relaxed the lowest again. DFT relaxed 4 of the proposed structures.", "reaction": "2 CH4(g) + HI(g) → CH2CH2I* + 2.5 H2(g)", "its_energy_eV": {"covered": {"rev-vdW-DF2": 0.69, "r²SCAN+rVV10": 0.68, "optB88-vdW": 0.62, "RPBE": 2.08, "range": "1.46 eV, 143% of their mean size (0.07 eV without RPBE)", "signs": "agree"}, "clean": {"rev-vdW-DF2": 0.41, "r²SCAN+rVV10": 0.33, "optB88-vdW": 0.4, "RPBE": 1.79}}, "rise_from_the_clean_face_eV": {"rev-vdW-DF2": 0.28, "r²SCAN+rVV10": 0.34, "optB88-vdW": 0.22, "RPBE": 0.29, "range": "0.12 eV, 42% of their mean size (0.12 eV without RPBE)", "signs": "agree"}, "in_rev-vdW-DF2": {"bonded": "C to 1 Ir; I to 1 Ir", "bonded_on_the_clean_face": "C to 1 Ir; I to 1 Ir", "bonds_to_the_slab_Å": {"C1–Ir(s)": [2.13], "I7–Ir(s)": [2.67]}, "own_bonds_Å": {"C1–H2": 1.11, "C1–H3": 1.1, "C1–C4": 1.5, "C4–H5": 1.1, "C4–H6": 1.1, "C4–I7": 2.23}, "bader_charge_e": -0.02, "bader_charges_e": {"C1": -0.1, "H2": 0.0, "H3": -0.0, "C4": -0.12, "H5": 0.02, "H6": 0.04, "I7": 0.15}, "work_function_eV": {"the_layer_alone": 3.85, "with_it": 3.74}, "wavenumbers_cm-1": "33 59 101 108 203 295 407 465 657 789 977 1000 1029 1120 1202 1364 1377 2879 2927 2943 2996", "to_the_nearest_spectators_Å": ["H2–H(l) 2.24", "H6–H(l) 2.84", "I7–H(l) 3.38"], "structure_Å": "C1 0.00 0.00 2.03; H2 -0.88 0.62 2.27; H3 0.89 0.56 2.36; C4 -0.16 -1.25 2.85; H5 -0.11 -1.10 3.94; H6 -1.03 -1.86 2.56; I7 1.54 -2.64 2.47; Ir(s) 0.03 -0.16 -0.09; Ir(s) 1.42 -2.54 -0.19; H(l) -2.61 2.03 2.50; H(l) -3.75 -2.68 2.51; H(l) 0.81 -5.95 2.50"}, "notes": ["Some of the clean face's values are from a cell of another width."], "run_times": ["a search for a fragment's layers with the learned potential PET-MAD (262 atoms): 4,219 s on 16 vCPUs (AMD EPYC).", "anneals by molecular dynamics, and relaxations with a learned potential, and not DFT (198 atoms): 129 s on one shared H100.", "relaxations with a learned potential, and not DFT, 2 runs (198 to 205 atoms): 1 to 2 s each on one shared H100.", "rev-vdW-DF2 relaxation of a slab in our DFT code, 8 runs (198 to 205 atoms): 288 to 540 s each on 16 vCPUs (AMD EPYC, Intel Xeon).", "a run of our DFT code that needed more memory, 2 runs (198 atoms): 354 to 375 s each on 16 vCPUs (AMD EPYC).", "rev-vdW-DF2 single point on a slab in our DFT code, with a search for lower electronic states, 3 runs (198 to 205 atoms): 757 to 1,034 s each on 32 vCPUs (AMD EPYC).", "a search for a fragment's poses with the learned potential PET-MAD (157 atoms): 565 s on 16 vCPUs (AMD EPYC).", "a search for a fragment's poses among spectators with the learned potential PET-MAD (205 atoms): 1,145 s on 16 vCPUs (Intel Xeon).", "r²SCAN+rVV10 single point on a slab in our DFT code, with a search for lower electronic states (198 atoms): 1,107 s on 16 vCPUs (AMD EPYC).", "optB88-vdW single point on a slab in our DFT code, with a search for lower electronic states (198 atoms): 340 s on 16 vCPUs (AMD EPYC).", "RPBE single point on a slab in our DFT code, with a search for lower electronic states (198 atoms): 311 s on 16 vCPUs (AMD EPYC).", "rev-vdW-DF2 single point on a slab in our DFT code, with a search for lower electronic states (198 atoms): 130 s on 16 vCPUs (AMD EPYC).", "rev-vdW-DF2 force constants of an adsorbate by finite differences in our DFT code, 2 runs (205 atoms): 1,196 to 1,476 s each on 16 vCPUs (AMD EPYC).", "r²SCAN+rVV10 single point on a slab in our DFT code, with a search for lower electronic states (205 atoms): 402 s on 32 vCPUs (AMD EPYC).", "optB88-vdW single point on a slab in our DFT code, with a search for lower electronic states (205 atoms): 130 s on 32 vCPUs (AMD EPYC).", "RPBE single point on a slab in our DFT code, with a search for lower electronic states (205 atoms): 112 s on 32 vCPUs (AMD EPYC)."]}